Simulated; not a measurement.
{"formula": "HfV2O7", "space_group": "Pa-3", "property": "point defect", "of": {"defect": "V on Hf's site"}, "method": {"name": "HSE06 supercell at one k-point, with the atoms held where r²SCAN left them after a search in PBEsol, and corrected for its size", "program": "VASP 6.6.1, with our DFT code for the band gap and the permittivities, and pydefect 0.10.1 for the correction", "known_error": "This sort of defect wasn't checked systematically, but donors' levels deeper than 0.1 eV were 0.3 eV from measured ones on average, and anion vacancies' 0.5 eV."}, "notes": ["Where V has a partly filled d or f shell, its levels are less sure, since its structures and spins come from semilocal functionals, and a hybrid too can misplace such a shell.", "Only the nearest neighbours are listed, so longer bonds may be left out.", "In such a compound of V, HSE06's gap may be too wide as well as too narrow, and the levels' depths err with it.", "The remaining notes are on the crystal's structure and ground state.", "In our tests on thirteen oxides of pentavalent V, the gap in r²SCAN was from 13% narrower than the measured one to 30% wider, and more often wider."], "caution": "Some of these results are doubtful; see the notes after them.", "structure": {"cell": {"a": 8.874}, "sites": [["Hf", "4a", 0, 0, 0], ["V", "8c", 0.3854, 0.3854, 0.3854], ["O", "4b", 0.5, 0.5, 0.5], ["O", "24d", 0.0634, 0.7039, 0.4078]], "relaxed_in": "r²SCAN", "starting_structure": "a calculated one from the Materials Project"}, "values": {"host_band_gap_eV": 4.14, "stable_charges": [1, 0, -1], "further_charges_may_be_stable": true, "transition_levels": [{"charges": "+1/0", "above_valence_band_eV": 1.87, "below_conduction_band_eV": 2.28}, {"charges": "0/-1", "above_valence_band_eV": 2.76, "below_conduction_band_eV": 1.38}]}, "ground_state": {"method": "r²SCAN", "program": "our DFT code", "energy_above_hull_meV_per_atom": 0, "magnetic_order": "none"}, "notes_on_the_results": {"notes": ["Charges from +1 to −3 were calculated, in a supercell of 80 atoms whose images lie 12.6 Å apart. There, at one mean-value k-point, away from Γ, VASP relaxed 23 defect structures with PBEsol, and then, with r²SCAN, the best at each charge that the defect held. A relaxation stops, often at its first step in the second functional, once it is predicted to gain under 4 meV more in the first or 8 meV in the second, and that gain is counted. One that runs out of steps may have up to 50 meV left. The size correction (after Kumagai and Oba) uses a static permittivity of 14.4.", "VASP then ran HSE06 on five of the defect's structures and on the perfect cell, with the atoms held. Those are the states that were stable in r²SCAN or might become so, with any other spin that lay lowest in PBEsol but that neither of the two could hold, and the hybrid hasn't tested any other charge. The valence-band top is the perfect cell's highest level, moved by r²SCAN's step from its k-point to the true top, and the gap of 4.1 eV is HSE06's by our DFT code. These values leave out spin–orbit coupling, which hardly changes the ground state's gap.", "As the Fermi level rises through the gap, the defect's charge goes from +1 to 0, then −1. (+1/0) lies 1.87 eV above the valence-band top and 2.28 eV below the conduction-band bottom. (0/−1) lies 2.76 eV above the valence-band top and 1.38 eV below the conduction-band bottom.", "Counting from the valence-band top, the study from r²SCAN's energies, in the same gap, has (+1/0) at 2.42 eV; (0/−1) at 2.98 eV; (−1/−2) at 3.78 eV.", "At a charge of +1, it has 6 O at 1.86 to 1.90 Å, where Hf had 6 O at 2.06 Å. At a charge of 0, with one unpaired electron and 80% of the atoms' spin on one V, it has 6 O at 1.90 to 1.93 Å, where Hf had 6 O at 2.06 Å. At a charge of −1, with two unpaired electrons and 72% of the atoms' spin on one V, it has 6 O at 1.96 Å, where Hf had 6 O at 2.06 Å.", "At a charge of −3 the run of a structure that isn't among the stable ones in r²SCAN didn't finish soundly, and is left out.", "At a charge of −1, HSE06 leaves a force of 1.0 eV/Å, net of any in the perfect cell, on an atom, so that state might gain up to some tenths of an eV by relaxing."]}, "run_times": {"this_property": ["Our DFT code, HSE06 single point with band energies (40 atoms, 3×3×3 k-mesh, bands at 1 k-point): 2.8 min on 32 vCPUs (AMD EPYC).", "Our DFT code, r²SCAN single point with band energies (40 atoms, 32 k-points, bands at 4 k-points): 17 s on 4 vCPUs (AMD EPYC 9R45).", "Our DFT code, r²SCAN DFPT Γ-point phonons, permittivity and Born charges with their ground state (40 atoms, 3×3×3 k-mesh, further k-points of its own for the field's response): 12 min on 4 vCPUs (Intel Xeon Platinum 8259CL).", "pydefect, finite-size charge corrections, 28 runs: 2 to 3 s each on 4 vCPUs (AMD EPYC), summing to 60 s.", "Its runs, timed or not, include those on the perfect crystal, and the semilocal search for the defect's structures."]}}